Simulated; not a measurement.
{"formula": "FrB3H8", "space_group": "Cmcm", "property": "band gap", "method": {"name": "HSE06, without phonons or spin–orbit coupling, but for the values that name the coupling", "program": "dft"}, "notes": ["HSE06's band edges were sought on its k-mesh, at points where the ground state's bands lie at or near their edges, and where its own levels pointed to a narrower gap. So a place that symmetry doesn't fix is usually taken from those bands, and is only rough.", "The change that spin–orbit coupling makes to the gap is from HSE06 made self-consistent with it.", "Coordinates of k are in the reciprocal axes of the conventional cell.", "The remaining notes are on the crystal's structure and ground state.", "The crystal's relaxation began in space group Ama2 with 24 atoms in the primitive cell, and ended within 0.03 Å of the higher symmetry of space group Cmcm.", "Nearly all the compounds of Fr from which the hull is built are copies of like elements' compounds, so a missing competing phase is likelier than usual."], "caution": "The crystal's structure or ground state is in some doubt; see the notes after the results.", "structure": {"cell": {"a": 7.358, "b": 8.616, "c": 8.832}, "sites": [["Fr", "4c", 0, 0.1745, 0.25], ["B", "4c", 0, 0.5964, 0.25], ["B", "8f", 0, 0.2264, 0.6479], ["H", "8f", 0, 0.3597, 0.5883], ["H", "8g", 0.1368, 0.5201, 0.25], ["H", "16h", 0.1389, 0.1684, 0.6016]], "relaxed_in": "r²SCAN+rVV10", "starting_structure": "a guess, made by putting other elements into another crystal's structure, with its cell estimated from like compounds, by learned potentials and a fit to DFT's volumes"}, "values": {"band_gap_eV": 7.11, "gap_type": "indirect", "valence_top_at": "near k = (0.5, 0.46, 0.46)", "conduction_bottom_at": "zone-boundary point k = (0, 1, 0)", "least_direct_gap_eV": 7.25, "least_direct_gap_at": "zone-boundary point k = (0, 1, 0)", "band_gap_with_spin_orbit_eV": 7.09, "least_direct_gap_with_spin_orbit_eV": 7.25}, "ground_state": {"method": "r²SCAN+rVV10", "program": "dft", "energy_above_hull_meV_per_atom": 33, "band_gap_eV": 6.29, "band_gap_with_spin_orbit_eV": 6.28, "magnetic_order": "none"}, "notes_on_the_results": {"notes": ["The remaining notes are on the crystal's structure and ground state.", "The crystal's strongest bonds, judged by their lengths, formed layers before its relaxation, and now form a three-dimensional network."], "on_the_method": {"known_error": "In our tests on 19 crystals other than halides to which it gave over 6 eV, HSE06 missed the measured gap, mostly an edge of absorption, by 0.65 eV on average, and was usually too narrow."}}, "run_times": {"this_property": ["HSE06 single point with band energies, 2 runs (24 atoms): 8 s (16 k-points, bands at 1 k-point) and 18 s (32 k-points, bands at 2 k-points) on 16 vCPUs (Intel Xeon).", "HSE06+SOC single point with band energies (24 atoms, 16 k-points, bands at 1 k-point): 3.3 min on 32 vCPUs (Intel Xeon).", "Together these used 1.9 vCPU-hours."]}}